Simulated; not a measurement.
{"series": "Loss of an alkene from NEt2 in Sn(NEt2)Z3, in the gas", "what_changes": "the ligand Z, which stays", "about": "These values are gathered from the members' own records, and the series may have further members that aren't given here. A pair of members is compared in the methods that have both. The methods disagree on it if two put it in opposite orders, each by more than any stated margin, and it's otherwise too close to tell if one is within that margin. Signs are counted likewise. A percentage is null where the mean size is within the margin. Agreement between methods doesn't show that they're right.", "quantities": [{"quantity": "the reaction's enthalpy at 298 K, in kJ/mol", "methods_and_checks": ["Single points, in Gaussian bases, on PBE0-D3(BJ) structures, with shared vibrational and spin–orbit terms. CCSD(T) is in a triple-zeta basis, with MP2's correction to quadruple zeta. A member may never have been made. The check that follows covers only the members that are marked as within it. On 16 measured enthalpies of reductive elimination (of H2, CH4, SiH4 or a halogen, mostly from groups 13 and 14), ωB97M-V is off by a mean of 11 kJ/mol (3.7%), and passes the marks that were set beforehand."], "members": [{"member": "SnH3(NEt2) (Z = H)", "ωB97M-V": 74.6, "PBE0-D3(BJ)": 87.3, "r²SCAN-D4": 78.3, "ωB97M(2)": 76.2, "CCSD(T)": 71.6}, {"member": "SnMe3(NEt2) (Z = Me)", "ωB97M-V": 77.0, "PBE0-D3(BJ)": 88.7, "r²SCAN-D4": 80.1, "ωB97M(2)": 78.5, "CCSD(T)": 73.9}, {"member": "SnCl3(NEt2) (Z = Cl)", "ωB97M-V": 79.2, "PBE0-D3(BJ)": 92.4, "r²SCAN-D4": 83.3, "ωB97M(2)": 81.9, "CCSD(T)": 77.1}, {"member": "Sn(NEt2)4 (Z = NEt2, diethylamido)", "ωB97M-V": 75.7, "PBE0-D3(BJ)": 84.9, "r²SCAN-D4": 76.1, "ωB97M(2)": 74.8}], "agreement": {"margin": 4.0, "all methods": {"on_each_member's_sign": {"agree": 4, "disagree": 0}, "on_each_pair's_order": {"agree": 1, "disagree": 0, "too_close_to_tell": 5}}, "PBE0-D3(BJ) against ωB97M-V": {"on_each_member's_sign": {"agree": 4, "disagree": 0}, "on_each_pair's_order": {"agree": 1, "disagree": 0, "too_close_to_tell": 5}, "mean_difference": 11.7, "mean_absolute_difference_as_percent_of_the_mean_size": 15.3, "mean_absolute_difference_in_changes_between_members_as_percent_of_their_mean_size": null}, "r²SCAN-D4 against ωB97M-V": {"on_each_member's_sign": {"agree": 4, "disagree": 0}, "on_each_pair's_order": {"agree": 1, "disagree": 0, "too_close_to_tell": 5}, "mean_difference": 2.82, "mean_absolute_difference_as_percent_of_the_mean_size": 3.7, "mean_absolute_difference_in_changes_between_members_as_percent_of_their_mean_size": null}, "ωB97M(2) against ωB97M-V": {"on_each_member's_sign": {"agree": 4, "disagree": 0}, "on_each_pair's_order": {"agree": 1, "disagree": 0, "too_close_to_tell": 5}, "mean_difference": 1.23, "mean_absolute_difference_as_percent_of_the_mean_size": 2.2, "mean_absolute_difference_in_changes_between_members_as_percent_of_their_mean_size": null}, "CCSD(T) against ωB97M-V": {"on_each_member's_sign": {"agree": 3, "disagree": 0}, "on_each_pair's_order": {"agree": 1, "disagree": 0, "too_close_to_tell": 2}, "mean_difference": -2.73, "mean_absolute_difference_as_percent_of_the_mean_size": 3.6, "mean_absolute_difference_in_changes_between_members_as_percent_of_their_mean_size": null}}}, {"quantity": "the saddle point's enthalpy over the separate reactants at 298 K, in kJ/mol", "methods_and_checks": ["Single points, in Gaussian bases, on PBE0-D3(BJ) structures, with shared vibrational and spin–orbit terms. CCSD(T) is in a triple-zeta basis, with MP2's correction to quadruple zeta. A member may never have been made. The check that follows covers only the members that are marked as within it. A check on 9 measured activation energies (of β-hydride elimination from alkyls of B, Al and Ga, and of the decay of SiH4, Si2H6 and GeH4) missed its marks, as only 5 gave a saddle in PBE0. With ωB97M-V added for such saddles, 9 of the same cases give one, and ωB97M-V is off by a mean of 10 kJ/mol (6.3%), and most on Si2H6, whose saddle lies under its products. Its changes between like molecules are 83% off, and too few are clear for a verdict."], "members": [{"member": "SnH3(NEt2) (Z = H)", "ωB97M-V": 260.3, "PBE0-D3(BJ)": 250.6, "r²SCAN-D4": 244.0, "ωB97M(2)": 261.0, "CCSD(T)": 258.6}, {"member": "SnMe3(NEt2) (Z = Me)", "ωB97M-V": 250.6, "PBE0-D3(BJ)": 242.7, "r²SCAN-D4": 238.6, "ωB97M(2)": 251.9, "CCSD(T)": 250.2}, {"member": "SnCl3(NEt2) (Z = Cl)", "ωB97M-V": 290.4, "PBE0-D3(BJ)": 256.9, "r²SCAN-D4": 236.4, "ωB97M(2)": 282.9, "CCSD(T)": 272.1}, {"member": "Sn(NEt2)4 (Z = NEt2, diethylamido)", "ωB97M-V": 262.2, "PBE0-D3(BJ)": 252.0, "r²SCAN-D4": 245.9, "ωB97M(2)": 262.2}], "agreement": {"margin": 4.0, "all methods": {"on_each_member's_sign": {"agree": 4, "disagree": 0}, "on_each_pair's_order": {"agree": 2, "disagree": 2, "too_close_to_tell": 2}}, "PBE0-D3(BJ) against ωB97M-V": {"on_each_member's_sign": {"agree": 4, "disagree": 0}, "on_each_pair's_order": {"agree": 5, "disagree": 0, "too_close_to_tell": 1}, "mean_difference": -15.3, "mean_absolute_difference_as_percent_of_the_mean_size": 5.8, "mean_absolute_difference_in_changes_between_members_as_percent_of_their_mean_size": 63.7}, "r²SCAN-D4 against ωB97M-V": {"on_each_member's_sign": {"agree": 4, "disagree": 0}, "on_each_pair's_order": {"agree": 2, "disagree": 2, "too_close_to_tell": 2}, "mean_difference": -24.6, "mean_absolute_difference_as_percent_of_the_mean_size": 9.3, "mean_absolute_difference_in_changes_between_members_as_percent_of_their_mean_size": 103.9}, "ωB97M(2) against ωB97M-V": {"on_each_member's_sign": {"agree": 4, "disagree": 0}, "on_each_pair's_order": {"agree": 5, "disagree": 0, "too_close_to_tell": 1}, "mean_difference": -1.38, "mean_absolute_difference_as_percent_of_the_mean_size": 0.9, "mean_absolute_difference_in_changes_between_members_as_percent_of_their_mean_size": 22.3}, "CCSD(T) against ωB97M-V": {"on_each_member's_sign": {"agree": 3, "disagree": 0}, "on_each_pair's_order": {"agree": 3, "disagree": 0}, "mean_difference": -6.8, "mean_absolute_difference_as_percent_of_the_mean_size": 2.5, "mean_absolute_difference_in_changes_between_members_as_percent_of_their_mean_size": 45.0}}}]}